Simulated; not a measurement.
{"series": "Interstitial O at the dislocations of 3C-SiC", "what_changes": "the dislocation", "about": "These values are gathered from the members' own records, and the series may have further members that aren't given here. A pair of members is compared in the methods that have both. The methods disagree on it if two put it in opposite orders, each by more than any stated margin, and it's otherwise too close to tell if one is within that margin. Signs are counted likewise. A percentage is null where the mean size is within the margin. Agreement between methods doesn't show that they're right.", "quantities": [{"quantity": "the binding energy at the best place found, with the Fermi level at mid-gap unless a note says otherwise, in eV (positive for attraction)", "methods_and_checks": ["Plane-wave PAW DFT, on periodic arrays of dislocations 1 to 4 nm apart. r²SCAN relaxed the structures, and the other methods are single points. This kind of calculation missed its small check against measurements. In Si, r²SCAN binds neutral O 44% and neutral B 90% more strongly than measured, and neutral Au 53% more weakly, though measurements average over sites. A weaker check of sites, mostly against images of nitride alloys, passed with 9 of 10: in eight cases in GaN, AlN and diamond (four from one experiment) r²SCAN puts the solute on the observed side of the core, as its size alone would, and in GaN it picks the dislocation that gathers more Al, but not the one that gathers more Mg. Binding energies in other hosts, and the charge levels, are unchecked."], "members": [{"member": "90° Shockley partial (C core; double period)", "note": "Its charge is +2 at the core and 0 in the perfect crystal.", "r²SCAN": 5.46, "HSE06": 5.63, "dielectric-dependent r²SCAN hybrid": 5.67}, {"member": "90° Shockley partial (Si core; double period)", "r²SCAN": 3.6, "HSE06": 3.46, "dielectric-dependent r²SCAN hybrid": 3.65}, {"member": "30° Shockley partial (C core)", "note": "Its charge is +2 at the core and 0 in the perfect crystal. Its record lists doubts.", "r²SCAN": 3.97, "HSE06": 4.08, "dielectric-dependent r²SCAN hybrid": 4.11}, {"member": "30° Shockley partial (Si core)", "r²SCAN": 2.76, "HSE06": 2.61, "dielectric-dependent r²SCAN hybrid": 2.79}, {"member": "Lomer edge dislocation (C core)", "note": "Its record lists doubts.", "r²SCAN": 4.26, "HSE06": 4.2, "dielectric-dependent r²SCAN hybrid": 4.27}, {"member": "Lomer edge dislocation (Si core)", "note": "Its record lists doubts.", "r²SCAN": 4.59, "HSE06": 4.41, "dielectric-dependent r²SCAN hybrid": 4.64}, {"member": "perfect screw dislocation (glide set)", "r²SCAN": 5.92, "HSE06": 5.77, "dielectric-dependent r²SCAN hybrid": 6.0}], "agreement": {"margin": 0.03, "all methods": {"on_each_member's_sign": {"agree": 7, "disagree": 0}, "on_each_pair's_order": {"agree": 21, "disagree": 0}}, "HSE06 against r²SCAN": {"on_each_member's_sign": {"agree": 7, "disagree": 0}, "on_each_pair's_order": {"agree": 21, "disagree": 0}, "mean_difference": -0.0571, "mean_absolute_difference_as_percent_of_the_mean_size": 3.1, "mean_absolute_difference_in_changes_between_members_as_percent_of_their_mean_size": 12.0}, "dielectric-dependent r²SCAN hybrid against r²SCAN": {"on_each_member's_sign": {"agree": 7, "disagree": 0}, "on_each_pair's_order": {"agree": 21, "disagree": 0}, "mean_difference": 0.0814, "mean_absolute_difference_as_percent_of_the_mean_size": 1.9, "mean_absolute_difference_in_changes_between_members_as_percent_of_their_mean_size": 6.2}}}]}